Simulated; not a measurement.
{"formula": "MgCdTe2", "space_group": "R3m", "property": "band gap", "method": {"name": "HSE06, without phonons or spin–orbit coupling, but for the values that name the coupling", "program": "dft", "known_error": "In our tests on 150 semiconductors to which it gave 1 to 4 eV, HSE06 missed the measured gap by 0.3 eV on average, and was up to about 1 eV too narrow in ionic ones."}, "notes": ["The change that spin–orbit coupling makes to the gap is from HSE06 made self-consistent with it.", "In our tests on 16 gaps under 4 eV, HSE06 with the coupling was 0.2 eV narrower than measured on average, and it can be 1 eV narrower in an ionic crystal."], "values": {"band_gap_eV": 2.22, "gap_type": "direct", "valence_top_at": "Γ", "conduction_bottom_at": "Γ", "least_direct_gap_eV": 2.22, "band_gap_with_spin_orbit_eV": 1.92, "least_direct_gap_with_spin_orbit_eV": 1.92}, "structure": {"cell": {"a": 4.585, "c": 22.402}, "sites": [["Mg", "3a", 0, 0, 0], ["Cd", "3a", 0, 0, 0.4986], ["Te", "3a", 0, 0, 0.3725], ["Te", "3a", 0, 0, 0.8756]], "relaxed_in": "r²SCAN+rVV10", "starting_structure": "a calculated one from the Alexandria database"}, "ground_state": {"method": "r²SCAN+rVV10", "program": "dft", "energy_above_hull_meV_per_atom": 2, "band_gap_eV": 1.85, "band_gap_with_spin_orbit_eV": 1.59, "magnetic_order": "none"}, "run_times": {"this_property": ["HSE06 single point, 2 runs (4 atoms): 11 s (64 k-points) and 11 s (32 k-points) on 16 vCPUs (AMD EPYC).", "HSE06+SOC single point (4 atoms, 32 k-points): 60 s on 16 vCPUs (AMD EPYC).", "Together these used 22 vCPU-minutes."]}}